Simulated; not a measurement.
{"formula": "Pd13B2", "space_group": "P-1", "property": "surface energy and work function", "of": {"face": "(1 3 1)", "termination": "Pd13B2, with Pd13B2 at 1.99 Å beneath it as cut"}, "method": {"name": "r²SCAN on a slab", "program": "dft", "known_error": "In our r²SCAN tests, work functions were 0.2 eV too low on average and up to 0.7 (37 faces of 16 crystals), and five elements' mean surface energies within 21% of measurement; compounds' are untested."}, "notes": ["The surface stress is rough: in our test on one face of a metal, it went from 0.8 to 1.9 N/m with the mesh and the thickness.", "The cut breaks 49.0 Pd–Pd (2.75 to 2.99 Å) and 3.8 Pd–B (2.05 to 2.06 Å) bonds per nm², for the two new faces together.", "The slab is bare and stoichiometric. A learned potential (PET-OMat) chose its cut and starting positions, from which r²SCAN relaxed it. A reconstruction may have been missed, and no other thickness was tried."], "structure": {"cell": {"a": 4.899, "b": 6.305, "c": 7.59, "alpha": 65.55, "beta": 88.75, "gamma": 82.6}, "sites": [["Pd", "1a", 0, 0, 0], ["Pd", "2i", 0.0696, 0.5317, 0.3069], ["Pd", "2i", 0.1643, 0.0718, 0.6142], ["Pd", "2i", 0.2317, 0.6108, 0.9256], ["Pd", "2i", 0.3087, 0.1641, 0.2257], ["Pd", "2i", 0.3927, 0.6852, 0.5504], ["Pd", "2i", 0.4582, 0.2343, 0.8492], ["B", "2i", 0.2005, 0.8368, 0.286]], "relaxed_in": "r²SCAN", "starting_structure": "a calculated one from the Alexandria database", "slab": {"atoms": 90, "thickness_A": 12.0, "surface_cell": {"a": 8.94, "b": 11.88, "gamma": 92.9}}}, "values": {"surface_energy_J_per_m2": 1.65, "work_function_eV": 5.04, "tensile_surface_stress_averaged_over_directions_N_per_m": 2.4, "outer_atoms_move_out_from_slab_middle_A": {"Pd": {"least": -0.08, "greatest": 0.03}, "B": 0.0}}, "ground_state": {"method": "r²SCAN", "program": "dft", "energy_above_hull_meV_per_atom": 18, "magnetic_order": "none"}, "run_times": {"this_property": ["The learned potential PET-OMat, first guess at the structure, which DFT may not use (15 atoms): 9 s on 4 vCPUs (Intel Xeon).", "The learned potential PET-OMat, screening and relaxations of candidate slabs, 5 runs: from 45 s (at most 112 atoms, 1 face) to 5.0 min (at most 112 atoms, 15 faces) on 16 vCPUs (AMD EPYC), summing to 11 min.", "r²SCAN relaxation in a fixed cell, 3 runs (90 atoms, cell with vacuum): from 2.4 min (20 k-points, 4 steps) to 3.8 min (18 k-points, 5 steps) on 16 vCPUs (AMD EPYC), summing to 9.5 min.", "r²SCAN single point, 2 runs (90 atoms, cell with vacuum): 7 s (30 k-points) and 8 s (36 k-points) on one H100 GPU.", "r²SCAN single point, 3 runs: from 53 s (15 atoms, 1,152 k-points) to 3.1 min (90 atoms, 35 k-points, cell with vacuum) on 16 vCPUs (AMD EPYC), summing to 6.2 min.", "r²SCAN single point (15 atoms, 990 k-points): 4.5 min on 4 vCPUs (Intel Xeon 6975P-C).", "Together these used 7.4 vCPU-hours and 15 s of an H100.", "These runs were for 3 cuts of its faces together."]}}